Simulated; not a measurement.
{"formula": "RbMo3S3", "space_group": "P6_3/m", "property": "plasma frequency and Fermi velocity", "method": {"name": "r²SCAN", "program": "The DFT code and BoltzTraP2 26.3.1", "known_error": "In our tests on 28 metals, its plasma frequencies missed the measured ones by 13% in the median and were mostly too high, most of all in the magnets Fe and FeSn, at 1.7 and 2.6 times the measured."}, "caution": "Some of these results are doubtful; see the notes after them.", "values": {"plasma_frequency_eV": null, "rms_fermi_velocity_1e5_m_per_s": null, "resistivity_times_mean_free_path_1e-16_ohm_m2": null}, "structure": {"cell": {"a": 9.101, "c": 4.423}, "sites": [["Rb", "2c", "1/3", "2/3", 0.25], ["Mo", "6h", 0.0286, 0.1797, 0.25], ["S", "6h", 0.341, 0.2848, 0.25]], "relaxed_in": "r²SCAN", "starting_structure": "a calculated one from the Materials Project"}, "ground_state": {"method": "r²SCAN", "program": "dft", "energy_above_hull_meV_per_atom": 0, "magnetic_order": "none"}, "notes_on_the_results": {"notes": ["The sums over the Fermi surface are at 300 K, without spin–orbit coupling. The plasma frequency is Drude's, unscreened. All electrons are taken to have one mean free path λ, which isn't calculated. Correlations that make electrons heavier are left out. The figures below failed a check, so they are only a guide, and aren't given as values.", "The plasma frequency is 0.01 eV in the ab plane and 1.70 along c, with a root mean square of 0.98. The root-mean-square velocity is 5.45 × 10⁵ m/s. On their own k-mesh, these sums have 0.028 states per eV and atom at the Fermi level.", "The resistivity times λ is over 100000 × 10⁻¹⁶ Ω m² in the ab plane and 106 along c, with a harmonic mean of 319. A product of over 999 isn't given as a value, since it is only rough, and the k-mesh's noise can make it far too low.", "With under 0.02 states per eV and atom at the Fermi level the sums are unsure, since the k-meshes may miss or misjudge such small pockets of carriers. The valence and conduction bands overlap by next to nothing, if at all, so the number of carriers depends strongly on the temperature.", "These figures aren't settled: between the two densest k-meshes that were used, the lowest, the middle and the highest plasma frequency differ by 0.00, 0.00 and 1.31 eV, and their root mean square by 77%.", "A plasma frequency under 0.2 eV may be mostly the k-mesh's noise.", "These figures fail our check of the slopes at some points, where the interpolated ones are about 41% too shallow.", "The remaining notes are on the crystal's structure and ground state.", "The ground state's bands, in r²SCAN, touch or overlap only slightly, and that functional can close a real gap."]}, "run_times": {"this_property": ["r²SCAN single point with band energies (14 atoms, 112 k-points, bands at 30 k-points): 22 s on 4 vCPUs (AMD EPYC).", "r²SCAN single point with band energies, 21 runs (14 atoms, 112 k-points): from 10 s (bands at 96 k-points) to 70 s (bands at 1,428 k-points) on 16 vCPUs (AMD EPYC), summing to 14 min.", "BoltzTraP2, band interpolation and Boltzmann transport, 5 runs (14 atoms, 3 bands): from 3 s (30 irreducible k-points) to 10 s (1,428 irreducible k-points) on 4 vCPUs (AMD EPYC), summing to 24 s.", "BoltzTraP2, band interpolation and Boltzmann transport, 2 runs (14 atoms, 3 bands): 85 s (4,230 irreducible k-points) and 9.9 min (11,256 irreducible k-points) on 32 vCPUs (AMD EPYC).", "Together these used 9.8 vCPU-hours."]}}